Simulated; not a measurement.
{"formula": "SbSiTe3", "space_group": "R-3", "property": "Seebeck coefficient against doping and temperature", "of": {"carriers": "electrons"}, "method": {"name": "Boltzmann equation at a constant relaxation time, on r²SCAN's bands with spin–orbit coupling and without rVV10", "program": "The DFT code and BoltzTraP2 26.3.1", "known_error": "In our tests on 18 doped crystals with gaps under 1 eV in r²SCAN, it missed 76 measured coefficients by 24 μV/K in the median, and nine in ten by under 100."}, "notes": ["BoltzTraP2 interpolated the bands from 210 k-points that symmetry leaves distinct, and misses further points near the edges by about 2 meV.", "The undoped values hang on the gap, and the coefficient above all on the assumption that electrons and holes have the same relaxation time. At 300 K they hold only for a perfect crystal, since a real one's defects can outnumber so few carriers. At 300 K the coefficient can be tens of μV/K off, since the sums count no state over 18 kT from the Fermi level.", "Each mass is that of one parabolic band with as many electrons and the same conductivity or Seebeck coefficient. Those are of the electrons alone, and count the undoped crystal's own among them.", "The values without an axis are for grains of all orientations side by side.", "While one sign of carrier conducts, the coefficient depends on how the relaxation time changes with energy, and not on its length. The second set of values has scattering in proportion to the density of states, which in doped crystals missed measurements by more, nearly always falling short, and sometimes had the wrong sign.", "Doping only moves the Fermi level in the static crystal's bands, which is crude at 10²¹ per cm³. Phonon drag and polarons are left out, and whether the crystal can be so doped or so heated isn't calculated.", "The remaining notes are on the crystal's structure and ground state.", "Without spin–orbit coupling, a narrow gap in r²SCAN+rVV10 of a compound of Sb, Te, Hg or Tl can be too wide as well as too narrow.", "With spin–orbit coupling a gap in r²SCAN+rVV10 is usually too narrow, so it needn't be nearer the real one than the gap without."], "caution": "Some of these results are doubtful; see the notes after them.", "structure": {"cell": {"a": 7.204, "c": 21.642}, "sites": [["Sb", "6c", 0, 0, 0.1666], ["Si", "6c", 0, 0, 0.4468], ["Te", "18f", -0.0001, 0.3321, 0.5904]], "relaxed_in": "r²SCAN+rVV10", "starting_structure": "a calculated one from the Open Quantum Materials Database"}, "values": {"net_doping_per_cm3": [1e+18, 1e+19, 1e+20, 1e+21], "seebeck_coefficient_microvolt_per_K": {"300 K": [-277, -120, -81, -44], "600 K": [-414, -251, -159, -74], "900 K": [-170, -341, -221, -97]}, "seebeck_coefficient_with_scattering_by_density_of_states_microvolt_per_K": {"300 K": [-206, -52, 31, -2], "600 K": [-309, -128, 3, 13], "900 K": [-263, -204, -49, 23]}, "seebeck_coefficient_by_axis_microvolt_per_K": {"a": {"300 K": [-278, -121, -77, -36], "600 K": [-416, -248, -149, -63], "900 K": [-229, -338, -208, -84]}, "c": {"300 K": [-258, -100, -142, -76], "600 K": [-392, -287, -248, -117], "900 K": [96, -364, -307, -143]}}, "conductivity_over_relaxation_time_1e18_per_ohm_m_s": {"300 K": [0.17, 1.4, 8.0, 46], "600 K": [0.12, 1.1, 7.1, 40], "900 K": [0.26, 0.75, 5.7, 34]}, "conductivity_over_relaxation_time_by_axis_1e18_per_ohm_m_s": {"a": {"300 K": [0.23, 2.0, 11, 55], "600 K": [0.16, 1.5, 9.6, 48], "900 K": [0.32, 0.99, 7.4, 40]}, "c": {"300 K": [0.044, 0.33, 1.6, 27], "600 K": [0.03, 0.25, 2.0, 25], "900 K": [0.14, 0.26, 2.2, 22]}}, "undoped_seebeck_coefficient_microvolt_per_K": {"300 K": -492, "600 K": -193, "900 K": -73}, "undoped_seebeck_coefficient_with_scattering_by_density_of_states_microvolt_per_K": {"300 K": -834, "600 K": -414, "900 K": -250}, "undoped_seebeck_coefficient_by_axis_microvolt_per_K": {"a": {"300 K": -696, "600 K": -304, "900 K": -146}, "c": {"300 K": 382, "600 K": 300, "900 K": 202}}, "undoped_conductivity_over_relaxation_time_1e18_per_ohm_m_s": {"300 K": 5.7e-05, "600 K": 0.024, "900 K": 0.24}, "undoped_conductivity_over_relaxation_time_by_axis_1e18_per_ohm_m_s": {"a": {"300 K": 6.9e-05, "600 K": 0.029, "900 K": 0.29}, "c": {"300 K": 3.2e-05, "600 K": 0.013, "900 K": 0.15}}, "undoped_carriers_of_each_sign_per_cm3": {"300 K": 250000000000000.0, "600 K": 1.4e+17, "900 K": 2e+18}, "fermi_level_above_the_conduction_band_bottom_eV": {"300 K": [-0.01, 0.08, 0.23, 0.41], "600 K": [-0.11, 0.02, 0.18, 0.39], "900 K": [-0.19, -0.08, 0.12, 0.36]}, "conductivity_mass_in_electron_masses": {"300 K": [0.17, 0.2, 0.35, 0.62], "600 K": [0.24, 0.27, 0.4, 0.7], "900 K": [0.39, 0.4, 0.5, 0.83]}, "seebeck_mass_in_electron_masses": {"300 K": [0.18, 0.21, 0.61, 1.5], "600 K": [0.3, 0.34, 0.71, 1.3], "900 K": [0.57, 0.6, 0.83, 1.2]}, "highest_power_factor_over_relaxation_time_1e10_W_per_m_K2_s": {"300 K": 12, "600 K": 29, "900 K": 40}, "doping_at_that_power_factor_per_cm3": {"300 K": 3e+20, "600 K": 4e+20, "900 K": 5e+20}, "seebeck_coefficient_at_that_power_factor_microvolt_per_K": {"300 K": -78, "600 K": -114, "900 K": -142}, "with_a_coefficient_of_at_least_100_microvolt_per_K": {"highest_power_factor_over_relaxation_time_1e10_W_per_m_K2_s": {"300 K": 2.1}, "doping_at_that_power_factor_per_cm3": {"300 K": 2e+19}, "seebeck_coefficient_at_that_power_factor_microvolt_per_K": {"300 K": -101}}, "gap_of_these_bands_eV": 0.51}, "ground_state": {"method": "r²SCAN+rVV10", "program": "dft", "energy_above_hull_meV_per_atom": 0, "magnetic_order": "none"}, "notes_on_the_results": {"notes": ["The undoped crystal's own electrons and holes change the coefficient by 10 μV/K or more up to 10¹⁸ per cm³ at 600 K and up to 10¹⁹ at 900 K, and the second set's often at heavier doping and lower temperature too. Those values hang on the gap, and on giving electrons and holes the same relaxation time. r²SCAN usually makes a gap too narrow. HSE06 gives these bands a gap of 0.66 eV.", "The bands have a gap of 0.51 eV, against a gap of 0.73 eV without spin–orbit coupling.", "Within 0.3 eV of their bottom, the conduction bands have minima at the zone-boundary point k = (0, 0, 1.5) (one valley) and at a point near k = (0.18, 0.17, 0.42) (6 valleys, 0.27 eV higher). Here k is in the reciprocal axes of the conventional cell. Valleys with a barrier of under 15 meV between them count as one.", "The highest power factor is sought among the dopings of 10¹⁷ to 10²¹ per cm³ that give the coefficient the carriers' own sign, and leave the Fermi level within 0.5 eV of the gap. At 300 K its coefficient is under 100 μV/K in size, so the carriers' own conduction of heat would leave a poor thermoelectric."]}, "run_times": {"this_property": ["r²SCAN single point, 2 runs (10 atoms): 11 s (32 k-points) and 14 s (5×5×5 k-mesh) on 4 vCPUs (Intel Xeon).", "r²SCAN single point with band energies, 4 runs (10 atoms, 81 k-points): from 13 s (bands at 38 k-points) to 41 s (bands at 90 k-points) on 4 vCPUs (Intel Xeon), summing to 91 s.", "r²SCAN+SOC single point with band energies, 4 runs (10 atoms, 4×4×4 k-mesh): from 11 s (bands at 8 k-points) to 42 s (bands at 125 k-points) on 16 vCPUs (AMD EPYC), summing to 97 s.", "BoltzTraP2, band interpolation and Boltzmann transport (10 atoms, 8 bands, 210 irreducible k-points): 7 s on 4 vCPUs (AMD EPYC).", "BoltzTraP2, band interpolation and search for valleys (10 atoms, 8 bands, 210 irreducible k-points): 4 s on 4 vCPUs (AMD EPYC).", "Together these used 34 vCPU-minutes."]}}